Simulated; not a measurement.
{"formula": "CsMnBr3", "space_group": "P6_3/mmc", "property": "relaxed structure and ground state", "method": {"name": "LDA", "program": "dft", "in_general": "The crystal is relaxed with density functional theory in a plane-wave PAW code, using LDA, the local density approximation, with spin. DFT starts from a learned potential's guess (PET-MAD or PET-OMat) where that lies near the starting structure, and from the starting structure too where the guess goes far. A few collinear magnetic orders are tried wherever a moment survives, and the relaxation keeps the starting symmetry unless such an order lowers it. All this is at 0 K, for perfectly ordered crystals, without zero-point energy, spin–orbit coupling, a Hubbard U or long-range dispersion forces.", "caveats": ["Its PAW files were made for PBE, and in tests two programs' LDA formation energies typically differed by 0.01 eV per atom, and by 0.02 in oxides."]}, "structure": {"cell": {"a": 7.334, "c": 6.141}, "sites": [["Cs", "2c", "1/3", "2/3", 0.25], ["Mn", "2a", 0, 0, 0], ["Br", "6h", 0.8347, 0.6694, 0.25]], "relaxed_in": "LDA", "starting_structure": "a measured one from the Crystallography Open Database", "before_relaxation": {"space_group": "P6_3/mmc", "cell": {"a": 7.618, "c": 6.519}, "sites": [["Cs", "2c", "1/3", "2/3", 0.25], ["Mn", "2a", 0, 0, 0], ["Br", "6h", 0.847, 0.694, 0.25]]}}, "values": {"volume_Å3_per_atom": 28.61, "density_g_per_cm3": 4.96, "formation_energy_eV_per_atom": -1.118, "band_gap_eV": 1.49, "least_direct_gap_eV": 1.51, "magnetic_order": "antiferromagnetic", "net_spin_moment_μB_per_formula_unit": 0.0, "largest_atomic_spin_moment_μB": 4.18}, "measured": ["Measured at an unlisted temperature: a = 7.618 Å and c = 6.519 Å (Seifert and Dau, Zeitschrift für anorganische und allgemeine Chemie 391, 302, 1972; COD 1532232). The relaxed volume is 12.7% smaller. In the measured cell, the relaxed fractional coordinates put every atom within 0.17 Å of its measured place."], "notes_on_the_results": {"notes": ["Relaxed CsMnBr₃: space group P6_3/mmc, 10 atoms in the primitive cell, 28.61 Å³ per atom, 4.96 g/cm³", "Neighbours: Cs has 12 Br (6 at 3.67 and 6 at 3.74 Å) [CsBr₁₂ anticuboctahedron]. Mn has 6 Br at 2.60 Å and 2 Mn at 3.07 Å [MnBr₆ octahedron]. Br has 2 Mn at 2.60 Å (72° apart) and 4 Cs (2 at 3.67 and 2 at 3.74 Å).", "Formation energy: −1.118 eV per atom, from bcc Cs (space group Im-3m), α-Mn (space group I-43m) and solid Br₂ (space group Cmce).", "Magnetism: antiferromagnetic, with no net moment. Spins are opposed in all of the Mn–Mn pairs at 3.07 Å. The spins form alternating (102) layers, 2.8 Å apart. The moments within atomic spheres, whose radii are about 0.4 of each atom's shortest bond and so grow with it, are Mn ±4.18 μB.", "This is the lowest state found from six collinear starts. On the structure relaxed from parallel spins, rougher runs with fewer k-points give the states these energies in meV per Mn, by the share of Mn–Mn pairs that are opposed: this order (all at 3.12 Å and 2/3 at 7.34 Å), −98; all at 3.12 Å and none at 7.34 Å, −98; half at 3.12 Å and 2/3 at 7.34 Å, −57; half at 3.12 Å and none at 7.34 Å, −53; parallel, 0. With each relaxed and with the full k-points, this state lies 104 meV per Mn below parallel spins. The list leaves out further states, from −8.3 up.", "Band gap (LDA): 1.49 eV, indirect. The least direct gap is 1.51 eV. That is in the zone of the magnetic cell, which is twice as large as the crystal's primitive cell and folds its bands."]}, "run_times": {"this_calculation": ["LDA single point, 9 runs (spin-polarised): from 6 s (10 atoms, 36 k-points) to 30 s (20 atoms, 32 k-points, light settings) on 4 vCPUs, summing to 3.0 min.", "LDA single point (20 atoms, 90 k-points, spin-polarised): 9 s on 16 vCPUs (AMD EPYC).", "LDA relaxation (10 atoms, 80 k-points, spin-polarised, 7 steps): 36 s on 4 vCPUs (AMD EPYC).", "LDA relaxation (20 atoms, 18 k-points, spin-polarised, 5 steps): 38 s on 16 vCPUs (AMD EPYC).", "LDA single point with band energies, 2 runs (20 atoms, 90 k-points, spin-polarised): 16 s (bands at 22 k-points) and 37 s (bands at 60 k-points) on 16 vCPUs (AMD EPYC).", "Together these used 41 vCPU-minutes."]}}